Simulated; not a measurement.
{"formula": "Ge8Te7Se", "space_group": "R3m", "property": "surface energy and band edges", "of": {"face": "(0 1 -1 2)", "terminations": ["4 Ge, with Te3Se at 0.18 Å beneath it as cut", "4 Te, with 3 Ge at 0.19 Å beneath it as cut"]}, "method": {"name": "r²SCAN+rVV10 on a slab", "program": "dft"}, "notes": ["The cut breaks 8.4 Ge–Te (2.82 to 3.22 Å) bonds per nm², besides 1.4 Ge–Se (3.30 Å) and 1.4 Ge–Te (3.33 Å) contacts, for the two new faces together.", "The slab's two sides differ, so its energy and stress are their means, and any pair of numbers is in the order of the terminations.", "The slab is bare and stoichiometric. A learned potential (PET-OMat) chose its cut.", "The values leave out spin–orbit coupling."], "caution": "Some of these results are doubtful; see the notes after them.", "values": {"mean_surface_energy_J_per_m2": null, "ionisation_energy_eV": null, "electron_affinity_eV": null}, "structure": {"cell": {"a": 8.284, "c": 21.624}, "sites": [["Ge", "3a", 0, 0, 0], ["Ge", "3a", 0, 0, 0.4993], ["Ge", "9b", 0.1585, 0.8415, 0.8318], ["Ge", "9b", 0.1654, 0.8346, 0.334], ["Te", "3a", 0, 0, 0.2663], ["Te", "9b", 0.1665, 0.8335, 0.0991], ["Te", "9b", 0.1666, 0.8334, 0.5991], ["Se", "3a", 0, 0, 0.7716]], "relaxed_in": "r²SCAN+rVV10", "starting_structure": "an ordered model of a disordered alloy, made by putting other elements into a structure from the Materials Project or the Crystallography Open Database and relaxing it with the learned potential PET-OMat", "slab": {"atoms": 48, "thickness_A": 17.9, "surface_cell": {"a": 8.28, "b": 8.65, "gamma": 90.0}}}, "ground_state": {"method": "r²SCAN+rVV10", "program": "dft", "energy_above_hull_meV_per_atom": 37, "magnetic_order": "none"}, "notes_on_the_results": {"notes": ["As cut, the slab seems to have an electric field inside, from a polar cut or from charge that passes between its sides, and it wasn't relaxed. Another termination of this face needn't have one. Such a field tilts a slab's levels, and makes its energy depend on its thickness. So its figures are unreliable, and none is given as a value.", "The remaining notes are on the crystal's structure and ground state.", "In r²SCAN+rVV10, a gap as narrow as this crystal's is often half the real one, or less."], "on_the_method": {"known_error": "None applies, since it gives no value."}}, "run_times": {"this_property": ["The learned potential PET-OMat, first guess at the structure, which DFT may not use (16 atoms): 11 s on 4 vCPUs (Intel Xeon).", "The learned potential PET-OMat, screening and relaxations of candidate slabs, 6 runs (at most 128 atoms): from 51 s (1 face) to 4.7 min (12 faces) on 16 vCPUs, summing to 10 min.", "r²SCAN+rVV10 single point, 27 runs: from 20 s (48 atoms, 4 k-points, cell with vacuum) to 6.2 min (80 atoms, 35 k-points, cell with vacuum) on 16 vCPUs (AMD EPYC), summing to 39 min.", "r²SCAN+rVV10 single point, 7 runs (16 atoms): from 35 s (80 k-points) to 3.5 min (441 k-points) on 4 vCPUs, summing to 9.7 min.", "r²SCAN+rVV10 relaxation in a fixed cell, 3 runs (6 k-points, cell with vacuum): from 55 s (48 atoms, 5 steps) to 2.5 min (80 atoms, 6 steps) on 16 vCPUs (AMD EPYC), summing to 5.5 min.", "r²SCAN+rVV10 relaxation in a fixed cell (48 atoms, 6 k-points, cell with vacuum, 5 steps): 5 s on one H100 GPU.", "r²SCAN+rVV10 single point with band energies, 2 runs (80 atoms, 12 k-points, bands at 17 k-points, cell with vacuum): 4.4 to 4.5 min each on 16 vCPUs (AMD EPYC).", "r²SCAN+rVV10 single point with band energies, 2 runs (16 atoms, bands at 1 k-point): 18 s (50 k-points) and 22 s (4×4×4 k-mesh) on 4 vCPUs (AMD EPYC).", "HSE06 single point with band energies (16 atoms, 50 k-points, bands at 3 k-points): 1.8 min on 16 vCPUs (AMD EPYC).", "HSE06 single point, 2 runs (48 atoms, 4 k-points, cell with vacuum): 31 to 33 min each on 32 vCPUs (AMD EPYC).", "Together these used 52 vCPU-hours and 5 s of an H100.", "These runs were for 12 cuts of its faces together."]}}